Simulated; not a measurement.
{"formula": "RbGd2AgS4", "space_group": "Cmcm", "property": "magnetic ordering temperature, exchange couplings and magnons", "method": {"name": "r²SCAN+rVV10 fit to collinear orders' energies, with a classical Monte Carlo", "program": "The DFT code and UppASD 6.0.2", "known_error": "Our tests had too few crystals with such spins to give its error."}, "notes": ["The couplings are from the energies of collinear orders, with the relaxed crystal held. 17 runs were made, in cells of up to 32 atoms. The k-meshes have 12 to 24 points.", "The magnons are from linear spin-wave theory without anisotropy.", "The Curie–Weiss temperature is much rougher than an ordering temperature, and can have the wrong sign where couplings compete.", "A coupling's neighbours are the number of such pairs that an atom of its first site has, on average.", "With the same couplings, quantum spins S would have mean-field and Curie–Weiss temperatures (S + 1)/S times as large as these classical ones.", "The model leaves out the spins' dipolar energy, which matters where they order at a few kelvin.", "The remaining notes are on the crystal's structure and ground state.", "The gap in r²SCAN+rVV10 is typically 20 to 30% too narrow, by our tests.", "r²SCAN+rVV10 can choose the wrong magnetic order, or give one to a crystal that really has none."], "caution": "Some of these results are doubtful; see the notes after them.", "structure": {"cell": {"a": 4.083, "b": 13.677, "c": 14.185}, "sites": [["Rb", "4c", 0, 0.1149, 0.25], ["Ag", "4c", 0, 0.8352, 0.25], ["Gd", "8f", 0, 0.368, 0.0642], ["S", "4a", 0, 0, 0], ["S", "4c", 0, 0.4387, 0.25], ["S", "8f", 0, 0.2627, 0.6018]], "relaxed_in": "r²SCAN+rVV10", "starting_structure": "a calculated one, made by putting other elements into a structure from the Materials Project or the Crystallography Open Database and relaxing it with the learned potential PET-OMat"}, "values": {"neel_temperature_K": 6.7, "mean_field_temperature_K": 12, "curie_weiss_temperature_K": -17, "model_keeps_the_order": true, "magnon_bandwidth_meV": 1.0, "fastest_magnon_speed_km_per_s": 0.5, "slowest_magnon_speed_km_per_s": 0.17, "mean_spins_with_what_they_induce_μB": {"Gd": 7.0}, "chief_couplings": [{"pair": "Gd–Gd", "distance_Å": 4.05, "neighbours": 1, "spins": "opposed", "J_meV": -0.04}, {"pair": "Gd–Gd", "distance_Å": 4.08, "neighbours": 2, "spins": "parallel", "J_meV": -0.25}, {"pair": "Gd–Gd", "distance_Å": 4.23, "neighbours": 2, "spins": "opposed", "J_meV": -1.05}, {"pair": "Gd–Gd", "distance_Å": 5.27, "neighbours": 1, "spins": "opposed", "J_meV": -0.16}, {"pair": "Gd–Gd", "distance_Å": 5.75, "neighbours": 2, "spins": "opposed", "J_meV": -0.62}, {"pair": "Gd–Gd", "distance_Å": 6.67, "neighbours": 2, "spins": "opposed", "J_meV": -0.05}, {"pair": "Gd–Gd", "distance_Å": 7.14, "neighbours": 4, "spins": "parallel", "J_meV": 0.01}, {"pair": "Gd–Gd", "distance_Å": 8.05, "neighbours": 4, "spins": "parallel", "J_meV": -0.04}]}, "ground_state": {"method": "r²SCAN+rVV10", "program": "dft", "energy_above_hull_meV_per_atom": 13, "magnetic_order": "antiferromagnetic"}, "notes_on_the_results": {"notes": ["They are fitted to E = −Σ J e·e over pairs of unit vectors, so a positive J favours parallel spins. There are 9 couplings, out to 8.1 Å, which take in those of longer bonds. Of the couplings, 1 is too small to tell from none, and taken as none. The fit has no separate term for one bond within that reach, at 7.16 Å, so its coupling is either missing or taken in by others. The model lacks a coupling between spins two steps apart along a row of neighbours, at 8.2 Å, which no order in a merely doubled cell can show. The fit misses the energies by 0.00 meV per spin, where those energies span 3.6 meV per spin.", "All of one atom's couplings add up to: Gd +2.99 meV. In such a sum each counts as positive where it favours this order. In the model, parallel spins lie 3.6 meV per spin above this order, with the structure held.", "In the model this order is stable against every small turn, so no spiral, canting or other order lies lower. But the coupling that the model lacks, two steps along a row, can turn such an order into a spiral, and usually lowers the ordering temperature. So a spiral isn't ruled out for the crystal."]}, "run_times": {"this_property": ["r²SCAN+rVV10 single point, 4 runs (16 atoms, 24 k-points, spin-polarised): 41 to 66 s each on 4 vCPUs (Intel Xeon), summing to 3.5 min.", "r²SCAN+rVV10 single point, 13 runs (32 atoms, spin-polarised): from 14 s (12 k-points) to 38 s (24 k-points) on 16 vCPUs (Intel Xeon), summing to 5.1 min.", "UppASD, classical Heisenberg Monte Carlo temperature scan with the model's ground state and spin waves (4 spins and 36 couplings per cell, supercells of some thousands of spins): 36 s on 16 vCPUs (AMD EPYC).", "Together these used 1.7 vCPU-hours."]}}